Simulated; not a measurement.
{"formula": "CsLaMgBr6", "space_group": "P-31c", "property": "orbital make-up of the electronic states", "method": {"name": "r²SCAN+rVV10, with Löwdin's projections of the states", "program": "our DFT code", "known_error": "In our tests on 61 crystals, our DFT code and VASP agreed within 0.05 eV on a centre and 1 point on a share nine times in ten, but another choice of orbitals often changes a share by 10 to 60% of itself, and typically moves a centre by 0.1 eV, or by 0.3 for an early metal's d and 0.7 for a metal's p."}, "notes": ["Our DFT code projects the states on free atoms' orbitals, made orthogonal by Löwdin's method, and our own script averages over energy, so counts and shares are approximate.", "A shell's centre is the mean energy of the middle 80% of its filled states, over all its element's atoms, and its marks are the means around their 10% and 90% points. Its count includes its share of the bonds, so a formally empty shell has one too.", "Energies are from the valence-band top, and states are counted down to −12 eV, or −17 for Cs 5p, La 5d and Br 4p. A shell may have gaps between its marks, so its centre is a mean and needn't be a level. Weight in a distant band can pull a mark far out, and the centre too.", "The shares of the highest filled and the lowest empty state are means over any states that are degenerate with them. Those within 0.3 eV can differ, since a flatter band nearby can outweigh that state.", "The rest of the states lies in shells that aren't named, such as most elements' outer s, or in no orbital, as between the atoms. Most metals' empty p shells aren't projected on, so their neighbours' counts and shares take in part of that weight.", "The empty d shell of Cs isn't projected on, so the other atoms' shares take in part of that weight.", "The d shell of La is wide enough to take in part of the neighbours' states, so its weight in the filled states can be too high.", "The f shell of La is empty in the free atom, so its count is mixed in from other states, and its weight in the filled states depends much on the projection.", "r²SCAN puts the empty f levels of La too low, so their share of the lowest empty states can be too high.", "These states are calculated without spin–orbit coupling, which would split Br 4p and Cs 5p.", "The remaining notes are on the crystal's structure and ground state.", "The gap of a halide in r²SCAN+rVV10 is typically 25 to 35% too narrow, by our tests."], "structure": {"cell": {"a": 7.308, "c": 15.62}, "sites": [["Cs", "2b", 0, 0, 0], ["La", "2c", "1/3", "2/3", 0.25], ["Mg", "2d", "2/3", "1/3", 0.25], ["Br", "12i", 0.0265, 0.3845, 0.6473]], "relaxed_in": "r²SCAN+rVV10", "starting_structure": "a calculated one from the Alexandria database"}, "values": {"filled_shells": {"Cs 5p": {"electrons_per_atom": 6.0, "centre_eV": -6.15, "lower_mark_eV": -6.2, "upper_mark_eV": -6.1}, "La 5d": {"electrons_per_atom": 1.6, "centre_eV": null, "lower_mark_eV": null, "upper_mark_eV": -0.5}, "La 4f": {"electrons_per_atom": 0.2, "centre_eV": -0.44, "lower_mark_eV": -1.4, "upper_mark_eV": -0.1}, "Br 4p": {"electrons_per_atom": 5.6, "centre_eV": -0.87, "lower_mark_eV": -2.0, "upper_mark_eV": -0.1}}, "shares_within_0.3_eV_of_the_valence_band_top_percent": {"Br 4p": 97, "La 5d": 1, "La 4f": 1, "the rest": 1}, "shares_within_0.3_eV_of_the_conduction_band_bottom_percent": {"La 4f": 97, "Br 4p": 1, "La 5d": 1, "the rest": 1}, "shares_of_the_highest_filled_state_percent": {"Br 4p": 97, "La 4f": 1, "the rest": 1}, "shares_of_the_lowest_empty_state_percent": {"La 4f": 99, "the rest": 1}}, "ground_state": {"method": "r²SCAN+rVV10", "program": "our DFT code", "energy_above_hull_meV_per_atom": 88, "magnetic_order": "none"}, "notes_on_the_results": {"notes": ["Part of La 5d lies far down, among the s bands, which pull its lower mark down to −12.8 eV, and can pull its centre too, which comes out at −2.50 eV, so neither is given as a value.", "The highest energy at which Cs 5p holds most of the states is −6.10 eV, and the next band begins 3.30 eV above that."]}, "run_times": {"this_property": ["Our DFT code, r²SCAN+rVV10 single point with density of states (18 atoms, 48 k-points, 324-point k-mesh for the density of states): 54 s on 16 vCPUs (Intel Xeon)."]}}